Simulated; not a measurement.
{"formula": "ZnTaO3F", "space_group": "P-1", "property": "point defect", "of": {"defect": "F on O's site", "site": ["O", "2i", 0.212, 0.384, 0.9021]}, "method": {"name": "r²SCAN supercell at one k-point, searched from several starting structures in PBEsol, corrected for its size, and set against HSE06's band edges", "program": "VASP 6.6.1, with our DFT code for the band edges and the permittivity, and pydefect 0.10.1 for the correction"}, "notes": ["A charge more negative than −1 would be unusual for this defect, and isn't counted. Its last electrons may be trapped on the host's atoms beside it. Whether a charge more negative than −1 is stable isn't known, since that turns on an energy that this method can't give.", "Only the nearest neighbours are listed, so longer bonds may be left out. In such a compound of Ta, HSE06's gap may be too wide as well as too narrow, and the levels' depths err with it. The edges' error also passes into the formation energies of charged states, and of those with a shallow or localised carrier.", "The remaining notes are on the crystal's structure and ground state.", "In a wide-gap oxide of Ti, V, Nb, Ta, Mo or W, the gap in r²SCAN is typically 0 to 15% below the measured edge of absorption, by our tests."], "caution": "Some of these results are doubtful; see the notes after them.", "structure": {"cell": {"a": 3.788, "b": 6.655, "c": 6.503, "alpha": 69.05, "beta": 88.51, "gamma": 87.3}, "sites": [["Zn", "2i", 0.1253, 0.3488, 0.2076], ["Ta", "2i", 0.2494, 0.1603, 0.7856], ["O", "2i", 0.212, 0.384, 0.9021], ["O", "2i", 0.2431, 0.3097, 0.4955], ["O", "2i", 0.2504, 0.9191, 0.1417], ["F", "2i", 0.2679, 0.8665, 0.739]], "relaxed_in": "r²SCAN", "starting_structure": "a calculated one from the Open Quantum Materials Database"}, "values": {"host_band_gap_eV": 5.98, "stable_charges": [1, -1], "further_charges_may_be_stable": true, "transition_levels": [{"charges": "+1/-1", "above_valence_band_eV": 4.88, "below_conduction_band_eV": 1.1}], "formation_energy_with_fermi_level_at_valence_band_top_eV": {"+1": -3.33, "0": 1.74, "-1": 6.43}, "formation_energy_with_fermi_level_in_mid_gap_eV": -0.34, "growth_for_these_energies": {"favours_the_defect": "most", "chemical_potentials_from_elements_at_0_K_eV": {"F": -3.89, "O": -3.33}, "in_equilibrium_with": ["the phases into which the crystal would decompose, in its place", "elemental Zn", "solid ZnTa₂O₆ from the Materials Project", "solid TaO₂F from our own calculations"]}, "opposite_growth": {"chemical_potentials_from_elements_at_0_K_eV": {"F": -2.8, "O": -1.1}, "in_equilibrium_with": ["the phases into which the crystal would decompose, in its place", "O₂ gas at 1000 K and 1 bar", "solid ZnF₂ from the Materials Project", "solid ZnTa₂O₆ from the Materials Project", "solid Zn₃Ta₂O₈ from the Materials Project"], "adds_to_formation_energy_eV": 1.14}, "capture_of_a_carrier": {"charge_before": -1, "captures": "hole", "zero_phonon_line_eV": 4.69, "relaxation_energy_eV": 2.3, "mean_phonon_energy_meV": 37, "huang_rhys_factor": null, "classical_barrier_to_nonradiative_capture_eV": 0.62, "emission_peak_if_radiative_eV": 2.4, "emission_width_at_300_K_eV": 0.87}}, "ground_state": {"method": "r²SCAN", "program": "our DFT code", "energy_above_hull_meV_per_atom": 33, "magnetic_order": "none"}, "notes_on_the_results": {"notes": ["Charges from +1 to −3 were calculated, in a supercell of 72 atoms whose images lie 9.9 Å apart. There, at one mean-value k-point, away from Γ, VASP relaxed 22 defect structures with PBEsol, and then, with r²SCAN, the best at each charge that the defect held. A relaxation stops, often at its first step in the second functional, once it is predicted to gain under 4 meV more in the first or 8 meV in the second, and that gain is counted. One that runs out of steps may have up to 50 meV left. The size correction (after Kumagai and Oba) uses a static permittivity of 8.0 to 17.6 by axis. Of three sites it is on the one that is lowest at a charge of +1, by 0.13 and 0.56 eV in PBEsol. Its other charges were started only there, and on another site its levels may differ.", "Aligned by the mean electrostatic potential, HSE06's valence-band top lies 0.87 eV below r²SCAN's, and its conduction-band bottom 0.38 eV above r²SCAN's, whose gap is 4.72 eV with the supercell's settings. These values leave out spin–orbit coupling, which narrows the ground state's gap by 0.02 eV. Unless it is said below, a deep level stays put while those edges move, so its depth changes by that edge's shift.", "The level (+1/−1) takes more than one electron at once (negative U), and there the charge 0 lies 0.19 eV higher.", "At a charge of +1, it has 1 Ta at 2.01 Å and 1 Zn at 2.05 Å, where O had 1 Ta at 1.90 Å and 2 Zn at 1.94 to 2.06 Å (of which 1 Zn is now 2.69 Å away). At a charge of −1, it has 1 Ta at 1.99 Å and 1 Zn at 2.07 Å, where O had 1 Ta at 1.90 Å and 2 Zn at 1.94 to 2.06 Å (of which 2 Zn are now 2.61 to 2.98 Å away), and lies 1.4 Å off the site. At a charge of −2, with one unpaired electron and 54% of the atoms' spin on one Ta, it has 1 Zn at 2.02 Å, 1 Ta at 2.05 Å and 1 O at 2.45 Å, where O had 1 Ta at 1.90 Å and 2 Zn at 1.94 to 2.06 Å (of which 2 Zn are now 2.60 to 2.97 Å away), and lies 1.5 Å off the site. At a charge of −3, it has 1 Zn at 2.00 Å, 1 Ta at 2.06 Å and 1 O at 2.42 Å, where O had 1 Ta at 1.90 Å and 2 Zn at 1.94 to 2.06 Å (of which 2 Zn are now 2.71 to 3.01 Å away), and lies 1.7 Å off the site, and 2 Zn atoms have moved 0.7 to 0.8 Å off their sites.", "These energies put the crystal 33 meV per atom above its competing phases of other formulas, so it is taken as level with them, which narrows the chemical potentials' range or fixes them.", "At a charge of −1 the defect can capture a hole from the valence-band top, which frees 4.69 eV. The atoms then move, by 12.2 amu^½ Å in mass-weighted distance, and give 2.30 eV to phonons, so the emission peaks at 2.40 eV. Of that relaxation, 0.36 eV is the correction for the cell's size, mostly for the ions' polarisation beyond it. The motion and its forces are only those within the cell. By the forces that set off that motion, the phonons' mean energy is 37 meV, and so the Huang–Rhys factor is 63. That makes the band 0.68 eV wide at half its height in the cold, and 0.87 eV at 300 K. The two states' parabolas cross 0.62 eV up, which is the classical barrier to capture without light. Any error in HSE06's gap passes into these energies. This capture is at the level (0/−1), 4.69 eV above the valence-band top and 1.28 eV below the conduction-band bottom. That isn't among the levels above, since the state at a charge of 0 misses being stable by 0.19 eV where it comes nearest. In that state, with one unpaired electron and 59% of the atoms' spin on one Ta, it has 1 Zn at 2.00 Å and 1 Ta at 2.09 Å, where O had 1 Ta at 1.90 Å and 2 Zn at 1.94 to 2.06 Å (of which 1 Zn is now 2.56 Å away). Stiff modes rule the phonons' mean energy, and far softer ones the atoms' motion, so that Huang–Rhys factor can't be trusted. The hole is taken from its band's edge, though by this method it first traps itself in this crystal, by 0.71 eV, which would lower the zero-phonon line by as much. In our tests in GaN, this method's emission peaks were 0.15 to 0.9 eV too low.", "At a charge of −3 at least one starting structure didn't settle, or rearranged the whole cell, and is left out.", "These numbers aren't settled, and are only for information. With the Fermi level at the valence-band top, the formation energy came out at 11.90 eV at a charge of −2 and 17.84 eV at −3. Counted from the valence-band top, the runs put the level (−1/−2) at 5.47 eV and the level (−2/−3) at 5.93 eV.", "F₂ and O₂ are taken as no richer than at 1000 K and 1 bar, and all else is at 0 K. With the Fermi level less than 3.33 eV above the valence-band top its energy is below zero, so it would form until it had pushed the Fermi level back."], "on_the_method": {"known_error": "This sort of defect wasn't checked systematically, but donors' levels deeper than 0.1 eV were 0.4 eV from measured ones on average, and anion vacancies' 0.6 eV; formation energies were 0.5 eV off for Schottky and Frenkel pairs, nearly all in halides, and a like calculation of neutral oxygen vacancies was 0.8 eV off."}}, "run_times": {"this_property": ["Our DFT code, r²SCAN single point (12 atoms, 54 k-points): 10 s on 4 vCPUs (AMD EPYC).", "Our DFT code, HSE06 single point with band energies (12 atoms, 45 k-points, bands at 8 k-points): 94 s on 16 vCPUs (AMD EPYC).", "Our DFT code, r²SCAN single point with band energies (12 atoms, 128 k-points, bands at 4 k-points): 14 s on 4 vCPUs (AMD EPYC).", "Our DFT code, r²SCAN DFPT Γ-point phonons, permittivity and Born charges with their ground state (12 atoms, 54 k-points, further k-points of its own for the field's response): 24 s on 16 vCPUs (AMD EPYC).", "pydefect, finite-size charge corrections, 24 runs: 2 to 3 s each on 4 vCPUs, summing to 59 s.", "Its runs, timed or not, include those on the perfect crystal, and any on an element, but not those behind its hull of competing phases."]}}